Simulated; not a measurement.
{"formula": "Sc3Ti", "space_group": "Imm2", "property": "a calculation that gave no result", "of": {"calculation": "magnetocrystalline anisotropy", "settings": {"functional": "r2SCAN", "self-consistent": false}}, "method": {"name": "magnetocrystalline anisotropy, for the crystal as relaxed in r²SCAN", "program": "dft"}, "notes": ["The remaining notes are on the crystal's structure and ground state.", "r²SCAN can give a metal moments that are too large, or that the real one lacks, and can choose the wrong order."], "caution": "The crystal's structure or ground state is in some doubt; see the notes after the results.", "structure": {"cell": {"a": 3.249, "b": 10.292, "c": 5.516}, "sites": [["Sc", "2a", 0, 0, 0], ["Sc", "4d", 0, 0.2399, 0.3375], ["Ti", "2b", 0, 0.5, 0.0019]], "relaxed_in": "r²SCAN", "starting_structure": "a calculated one from the Alexandria database"}, "ground_state": {"method": "r²SCAN", "program": "dft", "energy_above_hull_meV_per_atom": 60, "magnetic_order": "antiferromagnetic"}, "notes_on_the_results": {"notes": ["The anisotropy is not settled, since the spins' response to spin–orbit coupling could not be solved.", "The remaining notes are on the crystal's structure and ground state.", "In its magnetic order, a distortion strains the crystal by up to 0.4%, which is averaged out in the structure that is given."]}, "run_times": {"this_calculation": ["r²SCAN single point with force-theorem magnetic anisotropy, stopped by an error (8 atoms, 245 k-points, spin-polarised): 68 s on 16 vCPUs (Intel Xeon)."]}}